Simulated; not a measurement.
{"formula": "C2H2CdClN3", "space_group": "C2/c", "property": "band gap", "method": {"name": "HSE06, without phonons or spin–orbit coupling, but for the values that name the coupling", "program": "dft"}, "notes": ["Coordinates of k are in the reciprocal axes of the conventional cell."], "values": {"band_gap_eV": 5.04, "gap_type": "indirect", "valence_top_at": "zone-boundary point k = (0, 1, 0)", "conduction_bottom_at": "Γ", "least_direct_gap_eV": 5.23, "least_direct_gap_at": "Γ", "band_gap_with_spin_orbit_eV": 5.04}, "structure": {"cell": {"a": 8.71, "b": 13.616, "c": 11.737, "beta": 93.35}, "sites": [["Cd", "4e", 0, 0.1278, 0.25], ["Cd", "8f", 0.1568, 0.2151, 0.6454], ["C", "8f", 0.0752, 0.4515, 0.2721], ["C", "8f", 0.1198, 0.3503, 0.9868], ["C", "8f", 0.2369, 0.1142, 0.036], ["N", "4e", 0, 0.301, 0.25], ["N", "8f", 0.0681, 0.2978, 0.8954], ["N", "8f", 0.1179, 0.357, 0.2853], ["N", "8f", 0.1735, 0.3013, 0.8186], ["N", "8f", 0.2074, 0.1456, 0.1413], ["H", "8f", 0.0522, 0.3592, 0.0599], ["H", "8f", 0.1526, 0.4891, 0.7939], ["H", "8f", 0.1572, 0.0693, 0.9854], ["Cl", "4e", 0, 0.9294, 0.25], ["Cl", "8f", 0.184, 0.133, 0.4424]], "relaxed_in": "r²SCAN+rVV10", "starting_structure": "a measured one from the Crystallography Open Database"}, "ground_state": {"method": "r²SCAN+rVV10", "program": "dft", "energy_above_hull_meV_per_atom": 197, "band_gap_eV": 4.29, "magnetic_order": "none"}, "notes_on_the_results": {"notes": ["Spin–orbit coupling doesn't change the gap in r²SCAN on this structure, and so is taken not to change HSE06's."], "on_the_method": {"known_error": "In our tests on ten ionic halides to which it gave 4 to 6 eV, HSE06 was 1.1 to 2.6 eV narrower than the measured band gap."}}, "run_times": {"this_property": ["HSE06 single point with band energies (54 atoms, 12 k-points, bands at 3 k-points): 38 s on 32 vCPUs (AMD EPYC).", "r²SCAN single point, 2 runs (54 atoms): 10 s (18 k-points) and 24 s (63 k-points) on 16 vCPUs (AMD EPYC).", "r²SCAN single point with band energies, 3 runs (54 atoms, 18 k-points): from 19 s (bands at 20 k-points) to 30 s (bands at 61 k-points) on 16 vCPUs (AMD EPYC), summing to 68 s.", "r²SCAN+SOC single point with band energies (54 atoms, 18 k-points, with a search for the band edges over many further k-points): 37 s on 16 vCPUs (AMD EPYC).", "Together these used 57 vCPU-minutes.", "Of these, the runs added for a study of the band edges with spin–orbit coupling (methods run: r²SCAN, r²SCAN+SOC) used 37 vCPU-minutes.", "A calculation may also rest on runs that weren't added for it."]}}